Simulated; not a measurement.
{"formula": "C15H16N2O4S", "space_group": "P-1", "property": "Bader charges", "method": {"name": "r²SCAN+rVV10, with Bader's analysis of the density", "program": "our DFT code", "known_error": "In our tests on over 100 crystals, our DFT code's and VASP's mean charges of an element differed by 0.01 e in the median, and by about 0.3 e at most, in perchlorates, where our DFT code's match a calculation with all the electrons."}, "notes": ["Sites are numbered by element in the order of the structure's list, and are given only where an element's atoms differ by 0.05 e or more.", "A Bader charge is not an oxidation state: in a salt it's usually smaller, and in an alloy it also counts how the atoms share the space.", "Our own script averages the atoms' charges, and gives any maximum of the density on a bond between two like atoms of a non-metal or metalloid to those atoms.", "The remaining notes are on the crystal's structure and ground state.", "In a crystal of molecules, the gap in r²SCAN+rVV10 was typically 35 to 45% narrower than by G₀W₀ in our tests."], "values": {"mean_charges_e": {"C": 0.38, "H": 0.1, "O": -1.18, "N": -1.25, "S": -0.03}, "charges_of_unlike_sites_e": {"C1": 0.01, "C2": 1.65, "C3": -0.03, "C4": 0.34, "C5": 0.83, "C6": 1.43, "C7": -0.01, "C8": -0.03, "C9": 0.45, "C10": -0.03, "C11": 0.4, "C12": 0.76, "C13": -0.02, "C14": -0.03, "C15": -0.03, "H1": 0.05, "H2": 0.11, "H3": 0.09, "H4": 0.12, "H5": 0.05, "H6": 0.04, "H7": 0.07, "H8": 0.06, "H9": 0.07, "H10": 0.07, "H11": 0.08, "H12": 0.47, "H13": 0.09, "H14": 0.06, "H15": 0.06, "H16": 0.07, "O1": -1.22, "O2": -1.21, "O3": -1.14, "O4": -1.13}, "mean_basin_volumes_Å3": {"C": 8.7, "H": 6.2, "O": 16.4, "N": 11.3, "S": 30.2}}, "structure": {"cell": {"a": 8.862, "b": 9.368, "c": 9.834, "alpha": 69.36, "beta": 72.02, "gamma": 81.61}, "sites": [["C", "2i", 0.032, 0.3427, 0.3518], ["C", "2i", 0.0659, 0.6601, 0.7483], ["C", "2i", 0.0865, 0.6264, 0.2059], ["C", "2i", 0.1341, 0.1949, 0.3891], ["C", "2i", 0.1514, 0.4692, 0.2787], ["C", "2i", 0.1963, 0.0465, 0.2142], ["C", "2i", 0.2361, 0.2059, 0.4817], ["C", "2i", 0.2221, 0.0534, 0.0542], ["C", "2i", 0.2652, 0.348, 0.4826], ["C", "2i", 0.3008, 0.0748, 0.5703], ["C", "2i", 0.3214, 0.6813, 0.7602], ["C", "2i", 0.3226, 0.293, 0.1436], ["C", "2i", 0.3538, 0.3591, 0.5731], ["C", "2i", 0.3924, 0.0846, 0.6581], ["C", "2i", 0.4181, 0.2274, 0.6594], ["H", "2i", -0.0142, 0.6587, 0.288], ["H", "2i", 0.0462, 0.6431, 0.5434], ["H", "2i", 0.0503, 0.6286, 0.1088], ["H", "2i", 0.0606, 0.0968, 0.4507], ["H", "2i", 0.1293, 0.9871, 0.0567], ["H", "2i", 0.1781, 0.7087, 0.1689], ["H", "2i", 0.2177, 0.1693, -0.0229], ["H", "2i", 0.279, 0.9651, 0.5672], ["H", "2i", 0.2707, 0.7602, 0.8232], ["H", "2i", 0.3356, 0.5672, 0.8386], ["H", "2i", 0.3367, -0.0009, 0.0136], ["H", "2i", 0.367, 0.5105, 0.1048], ["H", "2i", 0.3714, 0.4711, 0.5729], ["H", "2i", 0.4343, 0.7195, 0.6784], ["H", "2i", 0.4433, 0.9822, 0.7258], ["H", "2i", 0.4887, 0.2364, 0.7283], ["O", "2i", 0.0124, 0.653, 0.8794], ["O", "2i", 0.1364, 0.9377, 0.3208], ["O", "2i", 0.2195, 0.6764, 0.6724], ["O", "2i", 0.2078, 0.4817, 0.3967], ["N", "2i", 0.2297, 0.1735, 0.2445], ["N", "2i", 0.2872, 0.4268, 0.1694], ["S", "2i", 0.4812, 0.2732, 0.0032]], "relaxed_in": "r²SCAN+rVV10", "starting_structure": "a measured one from the Crystallography Open Database"}, "ground_state": {"method": "r²SCAN+rVV10", "program": "our DFT code", "energy_above_hull_meV_per_atom": 203, "magnetic_order": "none"}, "notes_on_the_results": {"notes": ["The basins leave out 4% of the cell, where the density is under 0.001 electrons per bohr³."]}, "run_times": {"this_property": ["Our DFT code, r²SCAN+rVV10 single point with Bader charges (76 atoms, 60 k-points): 29 s on 16 vCPUs (AMD EPYC)."]}}